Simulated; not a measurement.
{"formula": "GdScGeH", "space_group": "I4/mmm", "property": "magnetic moments under pressure", "method": {"name": "r²SCAN, from cells of slightly less and more volume with the shape and atoms relaxed, at 0 K", "program": "dft", "known_error": "In our tests of r²SCAN on three strongly magnetic metals, the net moment's fall with pressure was within 12% of the measured one in two of them, but three times too small in YFe₂, and in 29 crystals whose d ln m/d ln V was 1 or more, another meta-GGA found no magnetic order in half, and typically differed by a factor of two in the rest."}, "notes": ["The remaining notes are on the crystal's structure and ground state.", "r²SCAN can choose the wrong magnetic order in a metal."], "caution": "The crystal's structure or ground state is in some doubt; see the notes after the results.", "values": {"log_moment_slope_with_log_volume": 0.03, "hydrostatic_bulk_modulus_GPa": 77.4}, "structure": {"cell": {"a": 4.161, "c": 16.494}, "sites": [["Gd", "4e", 0, 0, 0.183], ["Sc", "4c", 0, 0.5, 0], ["Ge", "4e", 0, 0, 0.3854], ["H", "4d", 0, 0.5, 0.25]], "relaxed_in": "r²SCAN", "starting_structure": "a calculated one from the Open Quantum Materials Database"}, "ground_state": {"method": "r²SCAN", "program": "dft", "energy_above_hull_meV_per_atom": 83, "magnetic_order": "antiferromagnetic", "kind_of_order_is_decided_in_this_method": false}, "notes_on_the_results": {"notes": ["With 2% less and more volume (steps of 0.02 in ln V), and the shape and atoms relaxed, in the same magnetic order, the pressure changes by +1.61 and −1.49 GPa, which is a bulk modulus of 77.4 GPa. Each 1% of volume changes a by 0.32% and c by 0.36%.", "The integral of the spin density's size, which is 1.87 μB per atom, changes by −0.05% when squeezed and by +0.06% when stretched, so d ln m/d ln V is 0.03.", "The remaining notes are on the crystal's structure and ground state.", "The magnetic order is undecided, since the lowest states are too close to rank with confidence."]}, "run_times": {"this_property": ["r²SCAN relaxation in a fixed cell, 5 runs (16 atoms, 288 k-points, spin-polarised): from 30 s (1 step) to 59 s (4 steps) on 16 vCPUs (AMD EPYC), summing to 3.7 min."]}}